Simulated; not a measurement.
{"property": "XPS core-level shifts at a defect", "host": "zinc-blende InP", "formula": "InP", "space_group": "F-43m", "defect": "Be on a site of In next to an interstitial H", "symbol": "Be_In–H_i(0)", "charge": 0, "series": ["Core-level shifts of Be in zinc-blende InP", "Core-level shifts of the host's atoms around a guest on a site of In next to an interstitial H in zinc-blende InP"], "method": "Every value is calculated by DFT, and not measured, in the plane-wave PAW program VASP 6.6.1. The cell has 216 sites, on a lattice from r²SCAN in our DFT code, with one mean-value k-point, a cutoff of 320 eV and the PAW files Be_GW, H, In and P_GW. The start is the lowest state of this charge in an earlier search of many sites, shapes and spins, in r²SCAN and HSE06. Its relaxation is in the meta-GGA r²SCAN, as a closed shell. That state's bonds, charges and core levels are used to choose at most three atoms, within 5.5 Å of the defect. On that structure, r²SCAN, the screened hybrid HSE06 and the GGA PBEsol give each one's binding energy as the difference of two total energies (ΔSCF), without and with a whole core hole. Its electron leaves the cell, the valence electrons relax, and the atoms and the other core electrons are held. The hole has no spin, and there is no spin–orbit coupling. Such an energy holds a constant of the PAW file, so only its shift is given, from a reference in the same supercell. Our own code aligns each cell with the perfect one by its far atoms' core levels, and takes out the potential of a charged defect's images, as Kumagai and Oba's point charges (Phys. Rev. B 89, 195205) in the crystal's calculated static permittivity. Bader charges are from critic2, with the smooth valence density summed in the whole density's basins, so they can differ from all-electron ones. The warm-ups start from neutral atoms' density, which in a charged cell draws a harmless warning from VASP's mixer (BRMIX).", "definitions": "A positive shift is to a higher binding energy. It's that between two peaks of one sample, with one Fermi level, in the limit of few defects. A defect that moves the Fermi level also moves all the peaks together, which isn't counted. A charged defect's own potential is counted, with no screening by free carriers or by a nearby defect of the other sign. The initial-state part is from the Kohn–Sham core level in the ground state, and the screening part is the rest, which is negative where the electrons screen the hole better than at the reference. The final state is the one that an SCF with a closed shell reached, and there are no satellites, widths or intensities. Few atoms lie beside a dilute defect, so a shift doesn't show that its peak could be seen. A small v is a vacancy.", "lab_check": "This method missed its lab check, whose mark was a mean miss of 25%. On 36 shifts of a host's atom with one or two known bonds changed, r²SCAN's mean miss was 0.63 eV, or 56% of the measured shifts' mean size (59% in HSE06 and 52% in PBEsol). Of the 34 that were measured at 0.3 eV or more, it gave 33 the right sign and 1 almost no shift, but it gave the smaller shift of Si–H in silicon the wrong sign. All are lines of O, C, Si, Ge or As, so no metal's line was checked, and none was measured at a lone defect in a bulk crystal. They are of the same bond at a surface, at an interface or in a film, where its strain, screening and charge differ. Our shift was too large in 13 of the 14 where our defect was charged (mostly O–H), and too small in 15 of the 22 where it was neutral. On 6 shifts between two forms of a guest, mostly in heavily doped or implanted samples, r²SCAN's mean miss was 2.55 eV (89%), with every sign right. Most of that miss is from two shifts in SiO₂ between forms of opposite charge, which it made about 2.5 times too large.", "known_error": "In our tests in r²SCAN, a cell about twice as large moved 35 shifts at 16 charged defects by a mean 0.02 eV (1.5% of their mean size) and at most 0.08, and 12 shifts at 6 neutral ones by a mean 0.04 eV (6%) and at most 0.15, at a deep defect in silicon. A cutoff of 600 eV with harder PAW files for the light elements moved 20 shifts by a mean 0.01 eV (0.7%). Like atoms' core levels in the perfect cells differ by up to 0.04 eV, and mostly by under 0.01, so a shift of under 0.1 eV means little. Searching 61 defects again, with three times the random moves, found a lower state at 7 of their 183 stable charges (4%).", "notes": ["H has no core level.", "With one k-point, atoms that should be alike beside a deep defect in silicon can differ in their places and shifts, and the most shifted of them is the one given. This host's narrow gap probably gives it the same error.", "For Be 1s, r²SCAN's initial-state shifts are rough, and so are its screening parts. The whole shifts aren't affected.", "In our tests on a few gas molecules, the frozen core of this PAW file for P made P 2p shifts about 8% larger than all-electron ΔSCF's in PySCF."], "lines": [{"line": "Be 1s", "atom": "Be1", "which": "the defect's own Be", "neighbours_in_r²SCAN": "3 P at 2.15 Å", "Bader_charge_in_r²SCAN_e": 1.57, "against": "the line of Be_In(-1) in the same crystal", "shift_eV": {"r²SCAN": 0.65, "HSE06": 0.7, "PBEsol": 0.59}, "agreement_between_methods": "The three methods agree on the sign. They span 0.11 eV, or 17% of their mean size.", "alignment_and_images_included_in_r²SCAN_eV": 0.18, "reference_sites_in_r²SCAN": [{"neighbours": "4 P at 2.24 Å", "Bader_charge_e": 1.57}]}, {"line": "P 2p", "atom": "P3", "which": "a P that is bonded to H, and is on or near a site of its own, 1.4 Å from the nearest part of the defect", "neighbours_in_r²SCAN": "1 H at 1.42 Å and 3 In at 2.57 Å", "Bader_charge_in_r²SCAN_e": -0.09, "against": "the line of P in the perfect crystal", "shift_eV": {"r²SCAN": 0.62, "HSE06": 0.6, "PBEsol": 0.5}, "agreement_between_methods": "The three methods agree on the sign. They span 0.12 eV, or 21% of their mean size.", "parts_in_r²SCAN_eV": {"initial_state": 0.36, "screening": 0.26}, "alignment_and_images_included_in_r²SCAN_eV": -0.03, "reference_sites_in_r²SCAN": [{"neighbours": "4 In at 2.56 Å", "Bader_charge_e": -0.82}]}], "structure_in_r²SCAN": {"shape": "One Be lies 0.64 Å from a 4-fold site of In, with 1 H at 2.07 Å and 3 P at 2.15 Å. One H lies between the sites, with 1 P at 1.42 Å. Those two atoms are 2.07 Å apart.", "largest_force_eV_per_Å": 0.03, "triplet_above_the_closed_shell_at_this_structure_and_k_point_eV": 1.71, "nearest_and_most_shifted_atoms": {"columns": "atom, x, y and z (Å from the defect's middle), Bader charge (e), and initial-state shift (eV; Be 1s, In 3d and P 2p) from its own site in the perfect crystal, or for one of the defect's own atoms from its reference. The initial-state shifts of In are rough here, with the d shell frozen, which has moved them by up to 0.6 eV, or more than their size", "rows": ["Be1 0.598 0.596 -0.595 +1.57 +0.47", "H2 -0.598 -0.596 0.595 -0.49 –", "P3 -1.416 -1.414 1.415 -0.09 +0.36", "P4 1.573 1.577 1.053 -1.13 -0.10", "P5 1.573 -1.053 -1.576 -1.13 -0.10", "P6 -1.052 1.573 -1.573 -1.13 -0.10", "In7 -2.797 -2.794 -0.259 +0.82 +0.02", "In8 -2.796 0.259 2.794 +0.82 +0.02", "In9 0.257 -2.794 2.794 +0.82 +0.02", "In10 3.155 0.227 -3.156 +0.81 -0.01", "In11 3.155 3.157 -0.226 +0.81 -0.01", "In12 0.224 3.156 -3.156 +0.81 -0.01", "In13 3.118 0.243 2.626 +0.83 +0.06", "In14 3.118 -2.625 -0.242 +0.83 +0.06", "In15 0.240 3.121 2.625 +0.83 +0.06", "In16 0.239 -2.625 -3.120 +0.83 +0.06"]}, "references": {"Be_In(-1)": "One Be lies on a 4-fold site of In, with 4 P at 2.24 Å."}, "primitive_cell_Å": ["2.9534 -2.9534 0.0000", "-2.9534 0.0000 -2.9533", "2.9534 2.9534 0.0000"], "supercell_matrix": [[-3, -6, -3], [-3, 0, 3], [-3, 0, -3]], "nearest_image_Å": 17.7}, "run_times": ["r²SCAN relaxation in VASP, with core levels and a triplet's single point, 2 runs (216 to 217 atoms): 1,020 to 1,553 s each on 16 vCPUs (AMD EPYC, Intel Xeon).", "r²SCAN relaxation of the perfect cell in VASP, with core levels (216 atoms): 286 s on 16 vCPUs (Intel Xeon).", "r²SCAN single point in VASP, and its Bader charges in critic2, 3 runs (216 to 217 atoms): 410 to 502 s each on 16 vCPUs (AMD EPYC, Intel Xeon).", "r²SCAN single points without a core hole and with each, in VASP, from a semilocal warm-up, 3 runs (216 to 217 atoms): 763 to 1,173 s each on 16 vCPUs (AMD EPYC, Intel Xeon).", "HSE06 single point without a core hole, in VASP, from a semilocal warm-up, 3 runs (216 to 217 atoms): 1,993 to 2,159 s each on 16 vCPUs (AMD EPYC, Intel Xeon).", "HSE06 single point with a core hole, in VASP, from a semilocal warm-up, 4 runs (216 to 217 atoms): 1,479 to 2,738 s each on 16 vCPUs (AMD EPYC, Intel Xeon).", "PBEsol single points without a core hole and with each, in VASP, from a semilocal warm-up, 3 runs (216 to 217 atoms): 291 to 561 s each on 16 vCPUs (AMD EPYC).", "PBEsol single point without a core hole, in VASP, from a semilocal warm-up (216 atoms): 126 s on 16 vCPUs (Intel Xeon)."]}